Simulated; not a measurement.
{"step": "O3* → O2* + O*", "face": "Ir(100)", "about": "Part of a network of reactions for the thermal atomic layer deposition of Ir on itself. The slab was cut from the crystal at rev-vdW-DF2's lattice (a = 3.859 Å), and is 7.7 Å thick, with its lowest 60% of atoms held. In rev-vdW-DF2 its surface energy is 22% above that of the lowest face that was tried, (111). In rev-vdW-DF2's tests of this slab with Cl, CO and an adatom, a finer k-mesh than the energies' moved an energy of adsorption by up to 0.009 eV (0.5%), a wider cell (where the site was the same) by 0.02 eV (0.9%), and more held layers by 0.06 eV (3.3%), where the percentages are of those energies' mean size. This face is as it was cut. A real clean Ir(100) takes on a denser, nearly hexagonal top layer, which many adsorbates undo, and which wasn't calculated.", "method": "Plane-wave PAW DFT in our DFT code. rev-vdW-DF2 made the structures and vibrations, from starts that learned potentials proposed, and r²SCAN+rVV10, optB88-vdW and RPBE are single points on those structures. optB88-vdW is close kin to rev-vdW-DF2, so their agreement shows little, and RPBE has no dispersion, so it binds large fragments too weakly. A star marks what is adsorbed. Each fragment is alone in its cell on a clean face, where a film that grows is crowded and rough. Energies are electronic, with no zero-point energy unless they say so. The slab is Ir80, with its lowest 48 atoms held, in a cell of 1.19 nm² by 22.5 Å, with a dipole correction. Its k-mesh is 2×2 shifted for structures and 3×3 shifted for energies, which are extrapolated from a Gaussian smearing of 0.2 eV. Each energy had a search for lower electronic states. rev-vdW-DF2's also tested for a magnet, and the other methods have spin only where it found one. Wavenumbers are with the slab held still, so by the reduced mass the stretch of a bond to one of its atoms is too low, by up to about half where that atom is much the lighter. Reactants and products are each at their lowest found, and apart, from runs that aren't among those timed here. For a metal complex that any cycle doses, a whole silane, H2, O2, O3 and N2O, that is only among the forms in which it lands from the gas. Free molecules and solids were relaxed in rev-vdW-DF2 too, in cells and meshes of their own, and each method has one cutoff for them and the slab. Atoms count as bonded within 1.22 times the sum of their covalent radii plus 0.1 Å, and hollows of different stacking aren't told apart.", "search": "The learned potential PET-MAD began 18 scans and 40 guesses with the bonds half made, and refined the lowest, which it also tried at 24 other places. Another learned potential climbed from 32 copies of the lowest tops. DFT tried 2 of the lowest paths, and a lower one may exist. Moves between sites and conformers are taken to be faster than the step. One calculator jumped between all these structures, which is the likely cause of any warning on its trajectory's energy.", "known_errors": ["Against 15 barriers of small molecules on Ru, Rh, Ir and NiAl, derived from measurements (three are those of functionals that match molecular beams, one of them RPBE), the mean absolute error was 0.41 eV (46% of the mean size) in rev-vdW-DF2, 0.50 (55%) in r²SCAN+rVV10, 0.35 (39%) in optB88-vdW and 0.16 (18%) in RPBE. On average rev-vdW-DF2 put the 7 from the gas 0.56 eV (77%) too low, the 5 splittings on the surface 0.29 eV (31%) too low and the 3 recombinations 0.28 eV (22%) too high. In rev-vdW-DF2, 29 differences between them of over 0.2 eV (0.87 on average) were 58% off, and 86% had the right sign. So rev-vdW-DF2 missed our pass mark (0.2 eV and 25%, with differences under 50% off and 85% right in sign). RPBE met it. Trends between faces are barely tested. No measured case had a halogen, a precursor or a large ligand, or was on Mo or a silicide.", "A random 162 steps were searched again on PET-MAD alone, about three times as hard and from another seed. In rev-vdW-DF2 its top was over 0.1 eV lower (about 14% of a typical barrier) in 24, and that much higher in 11. Only 10 of the lower ones were converged saddles that lead to the products, and those were at most 0.5 eV lower.", "As a test of the program alone, VASP made r²SCAN+rVV10 single points on the same structures for 1099 steps of smaller fragments without spin. Its barriers differed from our DFT code's by a mean 0.004 eV (0.6% of their mean size), and by at most 0.03."], "outcome": "On the lowest proposed path DFT found no saddle, and its start relaxed straight to the products. The top is no stationary point: DFT relaxed it with its reacting coordinates held where PET-MAD's path was highest, and with springs on any other bond within the adsorbate that was about to part.", "top_above_the_free_molecule_eV": {"rev-vdW-DF2": -3.01, "r²SCAN+rVV10": -3.48, "optB88-vdW": -3.1, "RPBE": -2.01, "range": "1.47 eV, 51% of their mean size (0.47 eV without RPBE)", "signs": "agree"}, "rates": {"about": "By transition-state theory, at kT/h over the highest in free energy of the top and the two sides, with no tunnelling, diffusion or count of equivalent paths. Where two fragments meet, a constant is per site, and is to be multiplied by both coverages. The adsorbate's atoms vibrate harmonically on a rigid slab, with imaginary modes and those under 50 cm⁻¹ raised to that, which understates the entropy of what is loosely bound.", "°C": [200, 300, 400], "backward": {"rev-vdW-DF2_zero_point_change_to_the_top_eV": -0.04, "rev-vdW-DF2_prefactor_over_the_top_at_300_°C_per_s": "9.1e+12", "log10_rate_constant_per_s": {"rev-vdW-DF2": [-12.4, -7.9, -4.8], "r²SCAN+rVV10": [-12.8, -8.2, -5.0], "optB88-vdW": [-12.5, -8.0, -4.8], "RPBE": [-13.0, -8.4, -5.2], "range": [0.6, 0.5, 0.4], "range_without_RPBE": [0.4, 0.3, 0.2]}}}, "in_rev-vdW-DF2": {"apart": {"O*": "O to 2 Ir", "O2*": "O to 1 Ir (×2)"}, "along_the_path": {"top": {"eV_against_the_top_on_the_structures_mesh": 0.0, "parting_O2–O3_Å": 1.48, "bonded": "O to 2 Ir (×2)"}, "after": {"eV_against_the_top_on_the_structures_mesh": -2.48, "parting_O2–O3_Å": 2.98, "bonded": "O to 1 Ir (×2); O to 2 Ir"}}, "at_the_top": {"bonds_to_the_slab_Å": {"O1–Ir(s)": [2.04, 2.17], "O3–Ir(s)": [2.05, 2.2]}, "own_bonds_Å": {"O1–O2": 1.5, "O2–O3": 1.48}, "bader_charge_e": -0.94, "bader_charges_e": {"O1": -0.45, "O2": -0.05, "O3": -0.44}, "work_function_eV": {"clean": 5.81, "with_it": 5.9}, "d_band_centre_of_the_bonded_atoms_when_clean_eV": -2.02, "largest_move_of_a_slab_atom_Å": 0.2, "wavenumbers_cm-1": "433i 117 162 249 280 415 427 549 626", "structure_Å": "O1 0.00 0.00 1.62; O2 0.32 1.31 2.29; O3 1.61 1.63 1.65; Ir(s) 1.59 0.02 0.15; Ir(s) -1.33 0.13 0.08; Ir(s) 1.48 2.94 0.08"}}, "notes": ["O3* has no energy, as it relaxed to O2* + O*."], "doubts": ["Some of these results are doubtful; see the notes after them."], "notes_on_the_results": {"doubts": ["On PET-MAD the molecule broke as it landed in 110 of 112 tries, so it probably also has a faster way to split than this one."]}, "run_times": ["a search for a fragment's poses with the learned potential PET-MAD (83 atoms): 1,166 s on 16 vCPUs (Intel Xeon).", "a search for a step's saddles with the learned potential PET-MAD (83 atoms): 1,735 s on 16 vCPUs (Intel Xeon).", "rev-vdW-DF2 search for a saddle and its ends in our DFT code, with the learned potential PET-MAD choosing the steps (83 atoms): 2,148 s on 16 vCPUs (Intel Xeon).", "rev-vdW-DF2 relaxation of a slab in our DFT code (80 atoms): 58 s on 16 vCPUs (Intel Xeon).", "rev-vdW-DF2 single point on a slab in our DFT code, with a search for lower electronic states, 3 runs (80 to 83 atoms): 42 to 774 s each on 16 vCPUs (AMD EPYC, Intel Xeon).", "r²SCAN+rVV10 single point on a slab in our DFT code, with a search for lower electronic states, 2 runs (80 to 83 atoms): 184 to 360 s each on 16 vCPUs (AMD EPYC, Intel Xeon).", "optB88-vdW single point on a slab in our DFT code, with a search for lower electronic states, 2 runs (80 to 83 atoms): 57 to 99 s each on 16 vCPUs (AMD EPYC, Intel Xeon).", "RPBE single point on a slab in our DFT code, with a search for lower electronic states, 2 runs (80 to 83 atoms): 84 to 87 s each on 16 vCPUs (Intel Xeon).", "searches for saddles and their ends with a learned potential, and not DFT (83 atoms): 7 s on one shared H100.", "rev-vdW-DF2 force constants of an adsorbate by finite differences in our DFT code (83 atoms): 866 s on 16 vCPUs (Intel Xeon)."]}